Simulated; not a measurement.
{"formula": "CoMnCr2O6", "space_group": "R3", "property": "electronic permittivity and Born charges", "method": {"name": "HSE06 perturbation theory, with the ions held, on the structure from r²SCAN+U (U = 2.3 eV on Co, 1.7 eV on Mn and 1 eV on Cr), in its magnetic order", "program": "dft", "known_error": "In our tests of HSE06 on 15 magnetic insulators, beside four in which it gave no value or didn't finish, the electronic permittivity was typically 6% from the measured one, and no crystal's mean error was much over 10%, except in two compounds of Eu, whose values were 20 and 51% too high."}, "notes": ["The indices and the reflectance, at normal incidence, hold well below the gap and above the vibrations, and the polarisability is by Clausius and Mossotti's relation. A single permittivity is a mean over directions, and the single index and the reflectance follow from the mean electronic permittivity. The principal indices are listed lowest first, and the birefringence is their spread.", "Tensors have x along a and y in the plane of a and b, and a Born tensor is that of the atom at its site's listed position, with a row for each direction of the field. An element's sites are numbered in the structure's order.", "The structure's stability wasn't tested in HSE06.", "The remaining notes are on the crystal's structure and ground state.", "In our tests on oxides, the gap in r²SCAN with a U missed measured ones by 0.5 eV on average, and was about as often too wide as too narrow.", "r²SCAN+U can choose the wrong magnetic order, or give one to a crystal that really has none."], "structure": {"cell": {"a": 4.991, "c": 13.526}, "sites": [["Co", "3a", 0, 0, 0], ["Mn", "3a", 0, 0, 0.486], ["Cr", "3a", 0, 0, 0.2886], ["Cr", "3a", 0, 0, 0.7948], ["O", "9b", 0.0157, 0.3003, 0.3919], ["O", "9b", 0.021, 0.6742, 0.5528]], "relaxed_in": "r²SCAN+U (U = 2.3 eV on Co, 1.7 eV on Mn and 1 eV on Cr)", "starting_structure": "a calculated one from the Alexandria database"}, "values": {"electronic_permittivity": 6.28, "refractive_index": 2.51, "principal_refractive_indices": [2.504, 2.504, 2.507], "birefringence": 0.003, "reflectance_below_the_gap": 0.184, "electronic_polarisability_Å3_per_formula_unit": 14.8, "electronic_permittivity_tensor": [[6.27, 0, 0], [0, 6.27, 0], [0, 0, 6.29]], "born_charges_e": [{"site": "Co", "mean": 2.36, "tensor": [[2.23, 0.46, 0], [-0.46, 2.23, 0], [0, 0, 2.62]]}, {"site": "Mn", "mean": 4.21, "tensor": [[4.3, -0.1, 0], [0.1, 4.3, 0], [0, 0, 4.03]]}, {"site": "Cr1", "mean": 3.31, "tensor": [[2.8, -0.15, 0], [0.15, 2.8, 0], [0, 0, 4.33]]}, {"site": "Cr2", "mean": 3.19, "tensor": [[3.64, -0.21, 0], [0.21, 3.64, 0], [0, 0, 2.28]]}, {"site": "O1", "mean": -2.14, "tensor": [[-1.6, 0.34, -0.48], [0.37, -2.6, -0.19], [-0.54, -0.39, -2.24]]}, {"site": "O2", "mean": -2.21, "tensor": [[-2.22, 0.3, 0.07], [0.27, -2.23, 1.0], [0.02, 1.18, -2.18]]}]}, "ground_state": {"method": "r²SCAN+U", "program": "dft", "energy_above_hull_meV_per_atom": 27, "magnetic_order": "ferrimagnetic"}, "run_times": {"this_property": ["HSE06 single point (10 atoms, 4×4×4 k-mesh, spin-polarised): 59 s on 16 vCPUs (Intel Xeon).", "HSE06 DFPT permittivity and Born charges with their ground state (10 atoms, 4×4×4 k-mesh, further k-points of its own for the field's response, spin-polarised): 1.7 min on 16 vCPUs (AMD EPYC).", "Together these used 43 vCPU-minutes."]}}